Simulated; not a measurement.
{"formula": "Gd3CuAl3Ge2", "space_group": "P-62m", "property": "plasma frequency and Fermi velocity", "method": {"name": "r²SCAN", "program": "The DFT code and BoltzTraP2 26.3.1", "known_error": "In our tests on 28 metals, its plasma frequencies missed the measured ones by 13% in the median and were mostly too high, most of all in the magnets Fe and FeSn, at 1.7 and 2.6 times the measured."}, "notes": ["BoltzTraP2 interpolated the bands from 1176 irreducible k-points. The sums over the Fermi surface are at 300 K, without spin–orbit coupling, averaged over magnetic domains. The plasma frequency is Drude's, unscreened. All electrons are taken to have one mean free path λ, which isn't calculated. Correlations that make electrons heavier are left out.", "These are the figures of the magnetic order that is given, and can change much with that order.", "The remaining notes are on the crystal's structure and ground state.", "r²SCAN can choose the wrong magnetic order in a metal."], "caution": "The crystal's structure or ground state is in some doubt; see the notes after the results.", "values": {"plasma_frequency_eV": 2.62, "rms_fermi_velocity_1e5_m_per_s": 3.71, "resistivity_times_mean_free_path_1e-16_ohm_m2": 27.9, "lowest_plasma_frequency_eV": 2.44, "highest_plasma_frequency_eV": 2.7, "resistivity_times_mean_free_path_along_best_axis_1e-16_ohm_m2": 26.4, "resistivity_times_mean_free_path_along_worst_axis_1e-16_ohm_m2": 31.5}, "structure": {"cell": {"a": 7.044, "c": 4.197}, "sites": [["Gd", "3f", 0.4031, 0, 0], ["Cu", "1a", 0, 0, 0], ["Al", "3g", 0.771, 0, 0.5], ["Ge", "2d", "1/3", "2/3", 0.5]], "relaxed_in": "r²SCAN", "starting_structure": "a calculated one from the Open Quantum Materials Database"}, "ground_state": {"method": "r²SCAN", "program": "dft", "energy_above_hull_meV_per_atom": 0, "magnetic_order": "antiferromagnetic"}, "notes_on_the_results": {"notes": ["The plasma frequency is 2.70 eV in the ab plane and 2.44 along c, with a root mean square of 2.62. On their own k-mesh, these sums have 0.38 states per eV and atom at the Fermi level.", "The resistivity times λ is 26.4 × 10⁻¹⁶ Ω m² in the ab plane and 31.5 along c, with a harmonic mean of 27.9.", "The remaining notes are on the crystal's structure and ground state.", "In its magnetic order, a distortion strains the crystal by up to 0.3% and shifts atoms by up to 0.01 Å, which is averaged out in the structure that is given."]}, "run_times": {"this_property": ["r²SCAN single point with band energies, 8 runs (18 atoms, 288 k-points, spin-polarised): from 77 s (bands at 64 k-points) to 5.9 min (bands at 588 k-points) on 16 vCPUs, summing to 32 min.", "BoltzTraP2, band interpolation and Boltzmann transport, 4 runs (18 atoms, 12 bands): from 2 s (64 irreducible k-points) to 12 s (1,176 irreducible k-points) on 4 vCPUs (AMD EPYC), summing to 20 s.", "Together these used 8.6 vCPU-hours."]}}